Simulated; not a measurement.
{"formula": "KAg2Br3", "space_group": "Pmmn", "property": "refractive index and optical absorption", "method": {"name": "r²SCAN+rVV10 by independent particles, moved to HSE06's gap, without excitons, local fields, phonons or spin–orbit coupling", "program": "dft", "known_error": "In our tests on 54 crystals with direct gaps over 1.2 eV, it missed the refractive index measured below the gap by 3% on average, while Abbe numbers were about a quarter too high, and absorption near the edge was often only half the measured."}, "notes": ["The onsets share the error of HSE06's gap. In our tests on 80 compounds of Cu or Ag, HSE06 missed the measured gap by 0.35 eV on average, and was usually too narrow.", "The remaining notes are on the crystal's structure and ground state.", "r²SCAN+rVV10 puts Cu's and Ag's filled d levels too high, so such a compound's gap is typically 1 to 2 eV too narrow, and can close."], "values": {"refractive_index_at_long_wavelengths": 1.94, "electronic_permittivity": 3.75, "refractive_index_at_589_nm": 1.99, "refractive_index_at_589_nm_by_polarisation": {"along a": 2.0, "along b": 1.99, "along c": 1.98}, "birefringence_at_long_wavelengths": 0.009, "birefringence_at_589_nm": 0.015, "abbe_number": 24, "onset_of_direct_absorption_at_1_per_μm_eV": 3.88, "onset_above_band_gap_eV": 0.97, "onset_of_direct_absorption_at_10_per_μm_eV": 4.64, "direct_absorption_at_589_nm_per_μm": 0, "efficiency_of_an_ideal_solar_cell_0.5_μm_thick_by_direct_absorption_percent": 0.5}, "structure": {"origin_choice": 2, "cell": {"a": 6.058, "b": 12.872, "c": 4.313}, "sites": [["K", "2a", 0.25, 0.25, 0.241], ["Ag", "4e", 0.25, 0.5726, 0.2325], ["Br", "2b", 0.25, 0.75, 0.5475], ["Br", "4e", 0.25, 0.0606, 0.7592]], "relaxed_in": "r²SCAN+rVV10", "starting_structure": "a calculated one from the Alexandria database"}, "ground_state": {"method": "r²SCAN+rVV10", "program": "dft", "energy_above_hull_meV_per_atom": 33, "magnetic_order": "none"}, "notes_on_the_results": {"notes": ["Every transition is moved up by 0.86 eV, which makes the least direct gap 3.39 eV, as in HSE06. The band gap in HSE06 is 2.91 eV, and without phonons nothing is absorbed between the two.", "The transition across r²SCAN+rVV10's least direct gap, at Γ, is weak: its Kane energy 2|p|²/m is 0.09 eV, as a mean over polarisations (0.00 along a, 0.00 along b and 0.27 along c). The first transition at that point whose mean Kane energy is 1 eV or more lies 0.82 eV higher.", "Direct absorption that is under 1 per μm, but can still matter in a thick piece, begins at the least direct gap of 3.39 eV.", "Some polarisation reaches 1 per μm at 3.59 eV, and at 4.04 eV all of them do, a spread of 0.44 eV. By axis, it is first reached at 4.04 eV along a, 3.59 eV along b and 3.97 eV along c.", "Up to 10 eV, the mean ε₂, smoothed by 0.1 eV, has peaks of 4.3 at 6.7 eV and 5.0 at 8.5 eV.", "Sunlight (AM1.5G) offers 2.4 mA/cm² above the band gap of 2.91 eV, of which a film 500 nm thick on a mirror, with no reflection at its front, absorbs 0.2 by direct transitions. With only the radiative loss of a perfect absorber with that gap, a film's efficiency would be 0.5%. With so indirect a gap a real film also absorbs with a phonon's help, as silicon does, and could be far more efficient."]}, "run_times": {"this_property": ["HSE06 single point with band energies (12 atoms, 30 k-points, bands at 5 k-points): 15 s on 16 vCPUs (Intel Xeon).", "r²SCAN+rVV10 single point with independent-particle optics (12 atoms, 60 k-points, 30-point k-mesh for the optics, 128 bands, k·p interpolation between the k-points): 65 s on 4 vCPUs (Intel Xeon).", "r²SCAN+rVV10 single point with independent-particle optics (12 atoms, 60 k-points, 1 k-point for the optics, 26 empty bands): 27 s on 4 vCPUs (Intel Xeon).", "Together these used 10 vCPU-minutes."]}}